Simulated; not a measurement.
{"formula": "LuAu2", "space_group": "I4/mmm", "property": "relaxed structure and ground state", "method": {"name": "vdW-DF3-opt2", "program": "VASP 6.6.1", "in_general": "The crystal is relaxed with density functional theory in VASP, a plane-wave PAW code, using vdW-DF3-opt2, a nonlocal van der Waals functional, with spin. DFT starts from a learned potential's guess (PET-MAD or PET-OMat) where that lies near the starting structure, and from the starting structure too where the guess goes far. A few collinear magnetic orders are tried wherever a moment survives, and the relaxation keeps the starting symmetry unless such an order lowers it. All this is at 0 K, for perfectly ordered crystals, without zero-point energy, spin–orbit coupling or a Hubbard U. VASP gives the energies, forces and stresses, and our own optimiser moves the atoms and the cell, with the stress corrected for the finite cutoff."}, "structure": {"cell": {"a": 3.646, "c": 8.906}, "sites": [["Lu", "2a", 0, 0, 0], ["Au", "4e", 0, 0, 0.3354]], "relaxed_in": "vdW-DF3-opt2", "starting_structure": "a calculated one from the Materials Project", "before_relaxation": {"space_group": "I4/mmm", "cell": {"a": 3.645, "c": 8.897}, "sites": [["Lu", "2a", 0, 0, 0], ["Au", "4e", 0, 0, 0.3361]]}}, "values": {"volume_Å3_per_atom": 19.73, "density_g_per_cm3": 15.96, "formation_energy_eV_per_atom": -0.885, "band_gap_eV": 0.0, "magnetic_order": "none"}, "notes_on_the_results": {"notes": ["Relaxed LuAu₂: space group I4/mmm, 3 atoms in the primitive cell, 19.73 Å³ per atom, 15.96 g/cm³", "Neighbours: Lu has 10 Au (8 at 2.97 and 2 at 2.99 Å). Au has 5 Au (1 at 2.93 and 4 at 2.99 Å) and 5 Lu (4 at 2.97 and 1 at 2.99 Å). The shortest Lu–Lu distance is 3.65 Å.", "Formation energy: −0.885 eV per atom, from hcp Lu (space group P6_3/mmc) and fcc Au (space group Fm-3m).", "Magnetism: no moments. No lower state came from starting with parallel spins.", "Band gap (vdW-DF3-opt2): none, so it is a metal. The density of states at the Fermi level, averaged over about 0.1 eV, is 0.33 per eV per atom."]}, "run_times": {"this_calculation": ["VASP, vdW-DF3-opt2 single point, 3 runs (3 atoms, light settings): from 21 s (400 k-points) to 40 s (400 k-points, spin-polarised) on 16 vCPUs, summing to 91 s.", "The learned potential PET-OMat, finite-difference Hessian to precondition DFT's relaxation, 2 runs (3 atoms): 8 s each on 4 vCPUs (AMD EPYC).", "VASP, vdW-DF3-opt2 relaxation, 2 runs (3 atoms, 3 steps): 77 s (400 k-points) and 4.0 min (1,944 k-points) on 16 vCPUs (AMD EPYC).", "VASP, vdW-DF3-opt2 single point with band energies (3 atoms, 864 k-points, bands at 172 k-points): 65 s on 16 vCPUs (AMD EPYC).", "Together these used 2.1 vCPU-hours."]}}